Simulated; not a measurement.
{"material": "amorphous Hf₀.₈Y₀.₂O₁.₉ on monolayer WS₂", "family": "amorphous insulators on monolayer channels", "design": {"channel": "WS2", "host": "Hf", "guest": "Y", "share": 0.2, "nitrogen": 0}, "what": "one cell of amorphous Hf₀.₈Y₀.₂O₁.₉", "formula": "Hf24Y6O57", "method": "Quenched from the melt with the learned potential PET-MAD, which also gave the vibrations, and relaxed with its cell in r²SCAN (our DFT code). The gap with vibrations is from one snapshot, so its difference from the gap at rest is noisy. A gap is at Γ. It passes over one filled level for every 20 anions, and up to as many empty ones that are spread over fewer than ten atoms. The optical permittivity is from r²SCAN in VASP.", "check_against_measurements": {"summary": "This method failed its check, against 20 barriers for holes by photoemission on MoS₂ and WS₂ of one or more layers. A change of insulator was 1.31 eV off (root mean square), where 0.5 was allowed and predicting no change gives 1.28. The values were 1.0 eV off, and the worst, one each of TiO₂ and ZnO, 2.5 eV. Three changes of channel on silica were 0.95 eV off, against 0.57. Six conduction edges by internal photoemission were from 0.4 eV too low to 1.4 eV too high. These figures are from before hydrogen was tethered to the anions in the melt. The channel's gap, which the barrier for electrons subtracts, is unchecked, as are the density, the permittivity and the bonds.", "properties": {}}, "caveats": ["By our own rule, a cell is partly crystallised if its cations' strongest Bragg peak is over half a perfect crystal's. Glassy ones have 0.15 to 0.4 of it, and some lie between.", "The hybrid's gaps of these glasses can miss those of real films by about 2 eV either way. Silica's is 9.9 eV against a measured 8.9 (Afanas'ev and Stesmans, 2000)."], "quench_ps": 14.1, "partly_crystallised": false, "density_g_cm3": 7.562, "optical_permittivity_zz": 3.804, "gap_ev": {"r2scan": 4.766, "hse06": 5.808, "dielectric_dependent_pbe0": 6.679, "dielectric_dependent_pbe0_with_vibrations": 6.286}, "cations": {"Hf": {"anions_around": 5.917, "median_bond_angstrom": 2.078}, "Y": {"anions_around": 6.167, "median_bond_angstrom": 2.303}}, "largest_force_left_ev_angstrom": 0.05, "structure_from_learned_potential": {"lattice_angstrom": [[10.791, 0.0, 0.0], [0.0, 10.791, 0.0], [0.0, 0.0, 10.791]], "sites_fractional": [["O", 0.6189, 0.829, 0.3682], ["O", 0.1026, 0.8659, 0.408], ["Hf", 0.5067, 0.3174, 0.148], ["Hf", 0.7203, 0.4936, 0.3257], ["O", 0.8076, 0.858, 0.7935], ["Y", 0.8947, 0.3225, 0.1259], ["Hf", 0.9451, 0.2557, 0.7966], ["O", 0.8525, 0.2633, 0.9436], ["O", 0.669, 0.3806, 0.1006], ["O", 0.0721, 0.3917, 0.7904], ["O", 0.0204, 0.3407, 0.4868], ["O", 0.5275, 0.95, 0.936], ["O", 0.9849, 0.6984, 0.9429], ["O", 0.5438, 0.3988, 0.3164], ["O", 0.9012, 0.1039, 0.3994], ["Hf", 0.5306, 0.1155, 0.8446], ["O", 0.2259, 0.6081, 0.959], ["O", 0.0938, 0.6517, 0.2175], ["Hf", 0.045, 0.4691, 0.6268], ["Y", 0.9246, 0.7398, 0.1386], ["Y", 0.184, 0.0307, 0.7276], ["Hf", 0.0194, 0.7693, 0.5412], ["O", 0.5179, 0.6299, 0.4866], ["Y", 0.6593, 0.4416, 0.7078], ["O", 0.2368, 0.427, 0.5904], ["O", 0.7417, 0.7384, 0.0001], ["O", 0.288, 0.6613, 0.7311], ["O", 0.8169, 0.3294, 0.3196], ["Hf", 0.363, 0.5322, 0.8605], ["Hf", 0.0315, 0.022, 0.3041], ["O", 0.4446, 0.4823, 0.6865], ["Hf", 0.6753, 0.7393, 0.5319], ["O", 0.0907, 0.1486, 0.8765], ["O", 0.1716, 0.8983, 0.8996], ["Hf", 0.196, 0.2773, 0.4422], ["Hf", 0.3278, 0.5942, 0.562], ["Hf", 0.1335, 0.7288, 0.8405], ["O", 0.8896, 0.8887, 0.2682], ["Hf", 0.7247, 0.9292, 0.9658], ["O", 0.8337, 0.5435, 0.1685], ["O", 0.8469, 0.849, 0.5449], ["O", 0.9075, 0.9396, 0.0094], ["O", 0.3906, 0.2581, 0.4928], ["Y", 0.7305, 0.9895, 0.322], ["Hf", 0.6749, 0.562, 0.0436], ["O", 0.5168, 0.5528, 0.9467], ["O", 0.6038, 0.6126, 0.2166], ["O", 0.1081, 0.8491, 0.6747], ["O", 0.2247, 0.4141, 0.3214], ["O", 0.0021, 0.1343, 0.1507], ["Hf", 0.4814, 0.7152, 0.3154], ["O", 0.7657, 0.5133, 0.8851], ["Hf", 0.8465, 0.2563, 0.499], ["Hf", 0.8344, 0.6758, 0.8237], ["O", 0.3865, 0.8678, 0.238], ["O", 0.2568, 0.1122, 0.0581], ["O", 0.313, 0.3517, 0.8513], ["O", 0.1222, 0.6138, 0.5216], ["O", 0.7105, 0.0685, 0.8257], ["O", 0.3184, 0.7284, 0.4311], ["O", 0.6174, 0.8975, 0.6176], ["Hf", 0.3579, 0.2877, 0.6786], ["O", 0.3373, 0.6368, 0.2094], ["O", 0.5231, 0.164, 0.2623], ["O", 0.6644, 0.9863, 0.1325], ["O", 0.1773, 0.1223, 0.3565], ["Hf", 0.2186, 0.7823, 0.2771], ["Hf", 0.768, 0.9851, 0.6612], ["Hf", 0.0747, 0.0129, 0.0222], ["O", 0.5469, 0.2616, 0.7196], ["O", 0.1222, 0.9033, 0.1655], ["O", 0.3403, 0.3846, 0.0882], ["O", 0.8651, 0.3772, 0.6647], ["O", 0.7058, 0.6388, 0.6869], ["O", 0.8992, 0.1329, 0.6557], ["O", 0.1941, 0.197, 0.6208], ["Hf", 0.5589, 0.2503, 0.4301], ["Hf", 0.2122, 0.2729, 0.9884], ["O", 0.0914, 0.3792, 0.0792], ["Hf", 0.2096, 0.5088, 0.1694], ["O", 0.5012, 0.1936, 0.0054], ["Y", 0.4522, 0.0147, 0.1175], ["O", 0.7914, 0.6189, 0.4351], ["O", 0.6873, 0.126, 0.4946], ["O", 0.3647, 0.1073, 0.7625], ["O", 0.6831, 0.3749, 0.5081], ["O", 0.9834, 0.6402, 0.7079]]}, "structure_after_r2scan": {"lattice_angstrom": [[10.755, -0.017, -0.132], [-0.017, 10.684, 0.094], [-0.132, 0.094, 10.951]], "sites_fractional": [["O", 0.6185, 0.8294, 0.3673], ["O", 0.1005, 0.8606, 0.4072], ["Hf", 0.5059, 0.3162, 0.1475], ["Hf", 0.7246, 0.4943, 0.3241], ["O", 0.8052, 0.8579, 0.794], ["Y", 0.8935, 0.3239, 0.1238], ["Hf", 0.9387, 0.2533, 0.7974], ["O", 0.8506, 0.2627, 0.943], ["O", 0.6688, 0.3798, 0.1018], ["O", 0.0763, 0.3842, 0.7943], ["O", 0.0213, 0.3411, 0.4917], ["O", 0.5271, 0.9502, 0.9345], ["O", 0.9862, 0.6976, 0.9427], ["O", 0.5465, 0.3962, 0.3134], ["O", 0.9011, 0.1026, 0.3988], ["Hf", 0.5321, 0.1199, 0.8488], ["O", 0.227, 0.6055, 0.955], ["O", 0.0945, 0.6501, 0.2139], ["Hf", 0.0477, 0.4674, 0.6311], ["Y", 0.9269, 0.7441, 0.1354], ["Y", 0.1828, 0.0318, 0.7322], ["Hf", 0.017, 0.7705, 0.5422], ["O", 0.5212, 0.6255, 0.4851], ["Y", 0.6626, 0.442, 0.6996], ["O", 0.239, 0.4294, 0.5923], ["O", 0.7445, 0.7389, 0.9981], ["O", 0.2878, 0.6666, 0.731], ["O", 0.8201, 0.3288, 0.3185], ["Hf", 0.3667, 0.5384, 0.8595], ["Hf", 0.0291, 0.0208, 0.3041], ["O", 0.4483, 0.4886, 0.69], ["Hf", 0.6765, 0.7387, 0.5293], ["O", 0.0862, 0.1473, 0.8752], ["O", 0.1692, 0.8988, 0.9033], ["Hf", 0.1951, 0.2759, 0.4454], ["Hf", 0.3287, 0.5991, 0.5666], ["Hf", 0.1325, 0.7291, 0.8411], ["O", 0.8871, 0.887, 0.2681], ["Hf", 0.7267, 0.9297, 0.9636], ["O", 0.8358, 0.5442, 0.1689], ["O", 0.8442, 0.8529, 0.5459], ["O", 0.9088, 0.9402, 0.0106], ["O", 0.3913, 0.2617, 0.4957], ["Y", 0.7291, 0.9905, 0.3186], ["Hf", 0.6758, 0.5635, 0.0441], ["O", 0.5112, 0.5654, 0.9594], ["O", 0.6069, 0.6142, 0.2159], ["O", 0.1066, 0.8518, 0.6744], ["O", 0.2176, 0.4089, 0.319], ["O", 0.0005, 0.1337, 0.1517], ["Hf", 0.4822, 0.7109, 0.3145], ["O", 0.7583, 0.5134, 0.8858], ["Hf", 0.8487, 0.2536, 0.497], ["Hf", 0.8349, 0.6748, 0.8249], ["O", 0.3856, 0.8637, 0.2335], ["O", 0.2543, 0.1188, 0.0533], ["O", 0.3198, 0.3552, 0.8504], ["O", 0.1207, 0.6154, 0.5258], ["O", 0.7099, 0.0691, 0.8219], ["O", 0.3208, 0.7293, 0.4315], ["O", 0.6123, 0.8903, 0.6165], ["Hf", 0.3604, 0.2902, 0.68], ["O", 0.3366, 0.6315, 0.215], ["O", 0.5217, 0.1601, 0.2624], ["O", 0.666, 0.9853, 0.1284], ["O", 0.175, 0.1196, 0.3644], ["Hf", 0.2181, 0.7794, 0.2791], ["Hf", 0.7608, 0.9847, 0.6589], ["Hf", 0.0783, 0.0157, 0.025], ["O", 0.5496, 0.2633, 0.7202], ["O", 0.1212, 0.9043, 0.1687], ["O", 0.3378, 0.3835, 0.0873], ["O", 0.8674, 0.3794, 0.6645], ["O", 0.7119, 0.6381, 0.6831], ["O", 0.8975, 0.1318, 0.6556], ["O", 0.1962, 0.198, 0.6232], ["Hf", 0.5562, 0.2471, 0.4282], ["Hf", 0.2067, 0.2815, 0.9779], ["O", 0.0881, 0.382, 0.0727], ["Hf", 0.208, 0.5055, 0.1681], ["O", 0.5047, 0.1943, 0.0075], ["Y", 0.4537, 0.0112, 0.1136], ["O", 0.7958, 0.6173, 0.4363], ["O", 0.6862, 0.1201, 0.4943], ["O", 0.3656, 0.1097, 0.767], ["O", 0.6853, 0.3692, 0.505], ["O", 0.9848, 0.6387, 0.7116]]}, "run_times": ["r²SCAN and HSE06 on the channel in our DFT code, 2 runs (3 to 12 atoms): 22 to 28 s each on 16 vCPUs (AMD EPYC, Intel Xeon).", "melt, quench and vibrations of the glass with PET-MAD, 6 runs (87 atoms): 1,227 to 1,283 s each on 4 vCPUs (AMD EPYC).", "r²SCAN relaxation of the glass in our DFT code, 6 runs (87 atoms): 89 to 566 s each on 16 vCPUs (AMD EPYC, Intel Xeon).", "levels of the glass in our DFT code, once with HSE06 and twice with dielectric-dependent PBE0, 6 runs (87 atoms): 328 to 394 s each on 16 vCPUs (AMD EPYC).", "melt and quench of the film with PET-MAD, 16 runs (128 atoms): 2,084 to 2,881 s each on 4 vCPUs (AMD EPYC).", "relaxation of the sheet on the film with PET-MAD and D3, 16 runs (164 atoms): 199 to 629 s each on 4 vCPUs (AMD EPYC, Intel Xeon).", "r²SCAN+rVV10 relaxation of the stack in our DFT code, 16 runs (164 atoms): 78 to 240 s each on 16 vCPUs (AMD EPYC, Intel Xeon)."]}